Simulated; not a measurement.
{"formula": "In2Te3", "space_group": "Imm2", "property": "relaxed structure and ground state", "method": {"name": "r²SCAN", "program": "ABINIT 10.8.3", "in_general": "The crystal is relaxed with density functional theory in ABINIT, a plane-wave PAW code, using r²SCAN, a meta-GGA functional, with spin. DFT starts from a learned potential's guess (PET-MAD or PET-OMat) where that lies near the starting structure, and from the starting structure too where the guess goes far. A few collinear magnetic orders are tried wherever a moment survives, and the relaxation keeps the starting symmetry unless such an order lowers it. All this is at 0 K, for perfectly ordered crystals, without zero-point energy, spin–orbit coupling, a Hubbard U or long-range dispersion forces. ABINIT's PAW files are the JTH set, which was made with PBE.", "caveats": ["Spin–orbit coupling, which is left out, may narrow or close this gap. In our tests on 257 tellurides, pooled over methods from PBE and r²SCAN to hybrids and G₀W₀, it took 0.2 eV off the gap in the median, and up to 0.6.", "The real crystal is zinc blende with a third of its In sites empty, at random or in a large superstructure. This is a small ordered model of it, in Imm2."]}, "structure": {"cell": {"a": 4.415, "b": 13.307, "c": 6.343}, "sites": [["In", "4d", 0, 0.1601, 0], ["Te", "2a", 0, 0, 0.2716], ["Te", "4d", 0, 0.3477, 0.2133]], "relaxed_in": "r²SCAN", "starting_structure": "a calculated one from the Materials Project", "before_relaxation": {"space_group": "Imm2", "cell": {"a": 4.474, "b": 13.414, "c": 6.449}, "sites": [["In", "4d", 0, 0.1613, 0], ["Te", "2a", 0, 0, 0.2669], ["Te", "4d", 0, 0.3476, 0.2166]]}}, "values": {"volume_Å3_per_atom": 37.27, "density_g_per_cm3": 5.46, "formation_energy_eV_per_atom": -0.446, "band_gap_eV": 0.51, "least_direct_gap_eV": 0.58, "magnetic_order": "none"}, "notes_on_the_results": {"notes": ["Relaxed In₂Te₃: space group Imm2, 5 atoms in the primitive cell, 37.27 Å³ per atom, 5.46 g/cm³", "Neighbours: In has 4 Te (1 at 2.74, 1 at 2.84 and 2 at 2.86 Å) [InTe₄ tetrahedron, angles 101 to 113°]. Te1 has 2 In at 2.74 Å (102° apart). Te2 has 3 In (1 at 2.84 and 2 at 2.86 Å).", "Formation energy: −0.446 eV per atom, from fcc In (space group Fm-3m) and trigonal Te (space group P3_121).", "Magnetism: no moments survive from a start with parallel spins.", "Band gap (r²SCAN): 0.51 eV, indirect, from the zone-boundary point k = (0, 1, 0) to Γ. The least direct gap is 0.58 eV, at Γ. Spin–orbit coupling, which is left out, may narrow or close this gap. In our tests on 257 tellurides, pooled over methods from PBE and r²SCAN to hybrids and G₀W₀, it took 0.2 eV off the gap in the median, and up to 0.6. Here k is in the reciprocal axes of the conventional cell."]}, "run_times": {"this_calculation": ["The learned potential PET-MAD, first guess at the structure, which DFT may not use (5 atoms): 16 s on 4 vCPUs (AMD EPYC).", "ABINIT, r²SCAN single point (5 atoms, 24 k-points, spin-polarised, light settings): 66 s on 16 vCPUs (Intel Xeon).", "The learned potential PET-OMat, finite-difference Hessian to precondition DFT's relaxation, 2 runs (5 atoms): 10 to 13 s each on 4 vCPUs (AMD EPYC).", "ABINIT, r²SCAN relaxation, 2 runs (5 atoms): 4.8 min (48 k-points, 4 steps) and 9.7 min (120 k-points, 3 steps) on 16 vCPUs.", "ABINIT, r²SCAN single point with band energies (5 atoms, 120 k-points, bands at 118 k-points): 4.0 min on 16 vCPUs (AMD EPYC).", "Together these used 5.3 vCPU-hours."]}}